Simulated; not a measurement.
{"formula": "RaFeRuO6", "space_group": "P312", "property": "band gap", "method": {"name": "HSE06, without phonons or spin–orbit coupling", "program": "dft", "known_error": "In our tests on 44 magnetic insulators of 3d metals, HSE06 missed the measured gap, mostly an edge of absorption, by 0.7 eV on average, and was usually too wide."}, "notes": ["Whether the gap is direct is judged in the zone of the magnetic cell, which is twice as large as the crystal's primitive cell and folds its bands.", "Spin–orbit coupling, which is left out, may change this gap.", "An atomic sphere holds only a third to three quarters of a 4d or 5d ion's spin.", "The remaining notes are on the crystal's structure and ground state.", "Nearly all the compounds of Ra from which the hull is built are copies of like elements' compounds, so a missing competing phase is likelier than usual.", "The magnetic orders were compared without spin–orbit coupling, which is strong on Ru, and can change which is lowest.", "r²SCAN+U can choose the wrong magnetic order, or give one to a crystal that really has none."], "caution": "Some of these results are doubtful; see the notes after them.", "structure": {"cell": {"a": 5.105, "c": 5.864}, "sites": [["Ra", "1a", 0, 0, 0], ["Fe", "1d", "1/3", "2/3", 0.5], ["Ru", "1f", "2/3", "1/3", 0.5], ["O", "6l", 0.0114, 0.3945, 0.6796]], "relaxed_in": "r²SCAN+U (U = 2.5 eV on Fe)", "starting_structure": "a guess, made by putting other elements into another crystal's structure, with its cell estimated from like compounds, by learned potentials and a fit to DFT's volumes"}, "values": {"band_gap_eV": 1.5, "gap_type": "direct", "least_direct_gap_eV": 1.5, "band_gap_with_spin_orbit_eV": null, "sizes_of_the_largest_moments_within_atomic_spheres_μB": {"Fe": 2.67, "Ru": 1.58, "O": 0.11}}, "ground_state": {"method": "r²SCAN+U", "program": "dft", "energy_above_hull_meV_per_atom": 78, "band_gap_eV": 0.38, "band_gap_with_spin_orbit_eV": 0.31, "magnetic_order": "antiferromagnetic"}, "notes_on_the_results": {"notes": ["HSE06 can hold up moments and open a false gap in a compound of a 4d or 5d metal that is really a metal, as many ruthenates and molybdates are.", "HSE06 with spin–orbit coupling isn't set up here for magnets. The change that the coupling makes in r²SCAN+U would leave a gap of 1.43 eV, but what it does to this partly filled shell there needn't hold in HSE06."]}, "run_times": {"this_property": ["HSE06 single point with band energies (18 atoms, 32 k-points, bands at 3 k-points, spin-polarised): 78 s on 32 vCPUs (Intel Xeon)."]}}